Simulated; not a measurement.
{"formula": "Rb2TiF6", "space_group": "Fm-3m", "property": "surface energy and band edges", "of": {"face": "(1 1 1)", "termination": "Rb, with 3 F at 0.16 Å beneath it as cut"}, "method": {"name": "r²SCAN on a slab, with HSE06 for the band edges that are marked so", "program": "dft", "known_error": "In our tests on ten faces, ionisation energies were on average 0.4 eV off in HSE06 and 0.8 in r²SCAN, and up to 1.1 and 1.7 too low (MgO), and seven faces' affinities 0.3 and 0.4 eV off on average, and up to 0.9 and 1.2; the surface energy is untested."}, "notes": ["The cut breaks 18.8 Rb–F (3.04 Å) bonds per nm², for the two new faces together.", "The slab is bare and stoichiometric. A learned potential (PET-OMat) chose its cut and starting positions, from which r²SCAN relaxed it, with its middle held. A reconstruction may have been missed.", "The remaining notes are on the crystal's structure and ground state.", "The gap of a halide in r²SCAN is typically 25 to 35% too narrow, by our tests."], "caution": "Some of these results are doubtful; see the notes after them.", "structure": {"cell": {"a": 8.574}, "sites": [["Rb", "8c", 0.25, 0.25, 0.25], ["Ti", "4a", 0, 0, 0], ["F", "24e", 0.2182, 0, 0]], "relaxed_in": "r²SCAN", "starting_structure": "a calculated one from the Materials Cloud three-dimensional crystals database, as copied in the data set Massive Atomic Diversity", "slab": {"atoms": 45, "thickness_A": 24.8, "surface_cell": {"a": 6.06, "b": 6.06, "gamma": 120.0}}}, "values": {"surface_energy_J_per_m2": 0.11, "ionisation_energy_eV": 8.51, "electron_affinity_eV": 2.86, "ionisation_energy_hse06_eV": 9.64, "electron_affinity_hse06_eV": 2.31, "gap_at_face_eV": 5.65, "tensile_surface_stress_averaged_over_directions_N_per_m": 0.2, "outer_atoms_move_out_from_slab_middle_A": {"Rb": -0.15}}, "ground_state": {"method": "r²SCAN", "program": "dft", "energy_above_hull_meV_per_atom": 19, "magnetic_order": "none"}, "notes_on_the_results": {"notes": ["The face is weakly bound and r²SCAN lacks long-range dispersion forces, so its surface energy may be too low.", "The remaining notes are on the crystal's structure and ground state.", "The crystal lies 19 meV per atom above another structure of this formula, one built by analogy with a form of Rb₂HfF₆, in space group P-3m1."]}, "run_times": {"this_property": ["The learned potential PET-OMat, first guess at the structure, which DFT may not use (9 atoms): 9 s on 4 vCPUs (AMD EPYC).", "The learned potential PET-OMat, screening and relaxations of candidate slabs, 3 runs (at most 128 atoms): from 80 s (1 face) to 3.4 min (8 faces) on 16 vCPUs, summing to 7.7 min.", "r²SCAN relaxation in a fixed cell, 6 runs (cell with vacuum): from 17 s (45 atoms, 9 k-points, 3 steps) to 82 s (54 atoms, 9 k-points, 5 steps) on 16 vCPUs (Intel Xeon), summing to 3.7 min.", "r²SCAN single point, 8 runs: from 8 s (9 atoms, 80 k-points) to 56 s (36 atoms, 12 k-points, cell with vacuum) on 4 vCPUs (Intel Xeon), summing to 3.2 min.", "r²SCAN single point, 4 runs (cell with vacuum): from 17 s (45 atoms, 16 k-points) to 70 s (81 atoms, 8 k-points) on 16 vCPUs (Intel Xeon), summing to 2.9 min.", "r²SCAN single point with band energies, 3 runs (cell with vacuum): from 34 s (45 atoms, 16 k-points, bands at 7 k-points) to 2.9 min (81 atoms, 8 k-points, bands at 15 k-points) on 16 vCPUs (Intel Xeon), summing to 4.1 min.", "r²SCAN single point with band energies, 2 runs (9 atoms, bands at 1 k-point): 4 s (3×3×3 k-mesh) and 4 s (4×4×4 k-mesh) on 4 vCPUs (Intel Xeon).", "HSE06 single point with band energies (9 atoms, 3×3×3 k-mesh, bands at 1 k-point): 11 s on 16 vCPUs (Intel Xeon).", "HSE06 single point, 3 runs (cell with vacuum): from 25 s (27 atoms, 4 k-points) to 50 s (54 atoms, 2 k-points) on 16 vCPUs (Intel Xeon), summing to 2.0 min.", "Together these used 5.7 vCPU-hours.", "These runs were for 3 cuts of its faces together."]}}